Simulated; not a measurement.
{"formula": "Rb3Ca2H4F3", "space_group": "Immm", "property": "relaxed structure and formation energy", "method": {"name": "r²SCAN", "program": "dft", "known_error": "On compounds other than oxides and halides in our tests, it missed measured formation enthalpies by 0.06 eV per atom and volumes by 1.6% on average. Its competing phases and elements may have used any of our builds. Put on one zero, their energies agreed within 0.13 meV per atom in nine of ten, but about one magnetic run in fifty ended in another state."}, "notes": ["A learned potential took the relaxation's first steps, and DFT finished it. No distortion of lower symmetry was looked for, except any that an order of spins or orbitals brings, so the crystal may be unstable against one.", "The hull is built from a list of measured and predicted phases of these elements, in the same method. Most of those were relaxed by a learned potential and then loosely by DFT, which in a few left the potential's cell as it was.", "The formation energy leaves out zero-point energy, which matters with so much hydrogen.", "A label such as Rb1 counts that element's sites, in the structure's order.", "The formation energy is relative to bcc Rb, fcc Ca, H₂ molecules and F₂ molecules.", "Our list of phases has no other structure of this formula, so none was compared.", "The gap in r²SCAN is typically 20 to 30% too narrow, by our tests."], "values": {"formation_energy_eV_per_atom": -1.804, "energy_above_hull_meV_per_atom": 1, "cohesive_energy_eV_per_atom": 3.34, "band_gap_eV": 4.27, "gap_is_direct": false, "least_direct_gap_eV": 4.3, "density_g_per_cm3": 2.81, "volume_Å3_per_atom": 19.55, "magnetic_order": "none", "dimensions_of_bonding": 3, "is_polar": false, "nearest_neighbours_Å": {"Ca–F": 2.23, "Ca–H": 2.23, "Rb–H": 2.9, "Rb–F": 3.11}, "neighbours": {"Rb1": "8 F (4 at 3.13 and 4 at 3.15 Å) and 4 H at 3.15 Å [RbF₈H₄ cuboctahedron]", "Rb2": "7 H (1 at 2.90, 2 at 3.09 and 4 at 3.16 Å) and 2 F at 3.11 Å (F–Rb–F 92°)", "Ca": "3 F at 2.23 Å and 3 H (2 at 2.23 and 1 at 2.31 Å) [CaF₃H₃ octahedron]", "H1": "1 Ca at 2.31 Å and 5 Rb (1 at 2.90 and 4 at 3.16 Å)", "H2": "2 Ca at 2.23 Å (179° apart) and 4 Rb (2 at 3.09 and 2 at 3.15 Å)", "F1 and F2": "2 Ca at 2.23 Å (178 to 180° apart) and 4 Rb at 3.11 to 3.15 Å"}, "shortest_distances_of_other_pairs_Å": {"Rb–Ca": 3.8}, "lowest_mixture_of_other_formulas": [{"formula": "Rb2CaH3F", "space_group": "Immm", "share_of_atoms": 0.778, "formation_energy_eV_per_atom": -1.201, "structure_is_from": "Alexandria"}, {"formula": "RbCaF3", "space_group": "Pm-3m", "share_of_atoms": 0.139, "formation_energy_eV_per_atom": -3.72, "structure_is_from": "the Materials Project"}, {"formula": "CaF2", "space_group": "Fm-3m", "share_of_atoms": 0.083, "formation_energy_eV_per_atom": -4.245, "structure_is_from": "the Materials Project"}], "energy_above_that_mixture_meV_per_atom": 1}, "structure": {"cell": {"a": 4.461, "b": 4.462, "c": 23.573}, "sites": [["Rb", "2a", 0, 0, 0], ["Rb", "4i", 0, 0, 0.1848], ["Ca", "4i", 0, 0, 0.4054], ["H", "4i", 0, 0, 0.3076], ["H", "4j", 0.5, 0, 0.4059], ["F", "2c", 0.5, 0.5, 0], ["F", "4j", 0.5, 0, 0.093]], "relaxed_in": "r²SCAN", "before_relaxation": {"source": "a calculated one from the Alexandria database", "space_group": "Immm", "cell": {"a": 4.506, "b": 4.511, "c": 23.774}, "sites": [["Rb", "2a", 0, 0, 0], ["Rb", "4i", 0, 0, 0.1859], ["Ca", "4i", 0, 0, 0.4049], ["H", "4i", 0, 0, 0.3074], ["H", "4j", 0.5, 0, 0.4047], ["F", "2c", 0.5, 0.5, 0], ["F", "4j", 0.5, 0, 0.0939]]}}, "notes_on_the_results": {"notes": ["Through its 3 H and 3 F, Ca shares corners with 5 Ca (Ca–F/H–Ca 178 to 180°). That count leaves out Rb.", "No moments survive from a start with parallel spins.", "The band gap is indirect, from a point near k = (0, 0.41, 0.11) to a point near k = (0.5, 0, 0.06). The least direct gap lies at a point near k = (0.48, 0, 0.91). Here k is in the reciprocal axes of the conventional cell."]}, "run_times": {"relaxation_and_ground_state": ["The learned potential PET-MAD, first guess at the structure, which DFT may not use (12 atoms): 19 s on 4 vCPUs (AMD EPYC).", "r²SCAN single point, 2 runs (12 atoms): 13 s (35 k-points, spin-polarised) and 18 s (200 k-points) on 4 vCPUs (Intel Xeon).", "r²SCAN relaxation (12 atoms, 35 k-points, 4 steps): 13 s on 4 vCPUs (Intel Xeon).", "r²SCAN single point with band energies (12 atoms, 35 k-points, bands at 79 k-points): 7 s on 16 vCPUs (Intel Xeon).", "r²SCAN single point with band energies, 2 runs (12 atoms, 35 k-points): 13 s (bands at 33 k-points) and 19 s (bands at 30 k-points) on 4 vCPUs (Intel Xeon).", "Together these used 8.2 vCPU-minutes."]}}